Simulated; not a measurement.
{"property": "hyperfine couplings of a paramagnetic defect, as ESR and ENDOR would see them", "host": "zinc-blende GaP", "formula": "GaP", "defect": "Li on a site of Ga", "symbol": "Li_Ga", "charge": -1, "spin_S": "1/2", "method": "Every coupling is calculated by DFT, and not measured, in the plane-wave PAW program VASP 6.6.1 (a patched build), with the tensors as in Szász, Hornos, Marsman and Gali (Phys. Rev. B 88, 075202). Each is under its method's name: the screened hybrid HSE06; DD-PBE0, an unscreened hybrid with a share of 1/ε∞ = 0.107 of exact exchange (with ε∞ from r²SCAN in our DFT code); the meta-GGA r²SCAN; or the GGA PBEsol. With less exact exchange a trapped carrier tends to spread further. The cell has 216 sites, on r²SCAN's lattice from our DFT code, with one mean-value k-point, a cutoff of 435 eV and the PAW files Ga_GW, Li_sv_GW and P_GW. The starting structure and the spin came from an earlier search over sites, shapes and spins, in r²SCAN and HSE06 in our DFT code. HSE06 relaxed it at that spin, aiming at forces under 0.05 eV/Å. Each method was then made self-consistent at that one structure and spin, from HSE06's orbitals. To show the one k-point's error, which is probably smaller in the hybrids, PBEsol was also run on a 2×2×2 Monkhorst–Pack mesh. It leaves out the frozen core's polarisation at Ga and P. No quadrupole coupling is given for Ga, as the field gradient there depends too much on the PAW file or on spin–orbit coupling. The calculation is scalar-relativistic, with no spin–orbit coupling, and so has no g shift and no orbital term. It has no vibrations either. Nuclear spins, moments and abundances are from EasySpin's table, after Stone (IAEA INDC(NDS)-0658 and 0650).", "lab_check": "For nuclei other than transition-metal guests' own, the method passed its check against 73 measured couplings of 45 centres: HSE06's median error in a coupling's size was 7%, with 65 within 30%. DD-PBE0's was 7%, r²SCAN's 10% and PBEsol's 19%. HSE06's median error in 16 measured quadrupole couplings' sizes was 8%, and 58 of 71 centres had the point group of their source's model. Signs weren't checked, and many of the measured values were read from abstracts or from others' tables. Another 8 measured centres have no finished calculation.", "known_error": "In tests in HSE06 on a few centres, the largest coupling of the atom with the most spin changed by up to 7% in a cell twice as large (5 centres, in SiC, AlN, Si₃N₄ and HfO₂), by up to 3% with a higher cutoff and finer grids (9 centres), and by under 1% when relaxed further (10). In the first two of those tests, weaker couplings changed by up to 11% and 6%. All of those were at the Γ point. For five more centres in smaller cells of InGaZnO₄, In₂O₃ and ZnO, three of them at a mean-value point, the higher cutoff and finer grids changed none by over 4%. In narrower gaps the spin reaches further, and the errors are larger: for Se⁺ in Si, in PBEsol, 512 sites on a mesh changed the nearest Si's coupling by about 20%, and a weaker one by over a factor of two. Each PAW file was tested on a few small radicals or free ions, against all-electron X2C in PySCF in the same functional, with the coupling's operator by our own code. Each isotope below has VASP's error in a for the worst test with s-like spin, and for the worst with pure p or d spin, whose a comes from polarisation alone, where there was such a test. Those errors are percentages of the all-electron HSE06 value, and a positive one lies on the side away from zero. With p or d spin, much of r²SCAN's and PBEsol's difference from HSE06 in a is this error in the core's treatment, so b and the atoms' spins compare the functionals more fairly. The field gradients weren't tested in that way. Quadrupole couplings of B, Zn, Ga, Ge and In may be somewhat off. Searching 47 defects again, with three times the random moves, found a state that was over 0.1 eV lower at 5 of their 154 stable charges (3%), all in oxides.", "definitions": "Couplings are for H = S·A·I, with the state's whole spin S, and include the sign of the isotope's magnetic moment. The isotropic part a is the contact term. The axial part b is half of the dipolar principal value of largest size, so an axial tensor has a + 2b along its axis and a − b across it. At g = 2, 28.0 MHz splits a line by 1 mT. Vzz is the electric field gradient's principal value of largest size, and η is |Vxx − Vyy|/|Vzz|. In the methods other than HSE06, b and Vzz are from the principal values whose axes lie nearest to HSE06's. An atom's spin is the net spin, in electrons, of all the space that is nearer to it than to any other atom, so a vacancy's is shared among its neighbours. The parts by angular momentum are those within its PAW sphere, which misses much of a diffuse orbital and can take in some of a neighbour's. Places are in Å from the defect's middle. They and the axes are in the Cartesian frame of the primitive cell below. A small v is a vacancy.", "notes": ["In PBEsol on the mesh a level is partly filled, or a filled one lies above an empty one, so there the state isn't a gapped ground state at this spin.", "The quadrupole coupling of Li may be somewhat too large. "], "structure_in_HSE06": {"in_words": "One Li lies on a 4-fold site of Ga, with 4 P at 2.33 to 2.54 Å.", "atoms_as_element_x_y_z_spin": ["Li 0.00 0.00 0.00 0.06", "P -1.40 1.32 -1.32 0.03", "P 1.32 -1.41 -1.32 0.03", "P 1.32 1.32 1.41 0.03", "P -1.46 -1.47 1.47 0.44"]}, "spin_on_all_atoms_by_element": {"HSE06": {"Ga": 0.05, "Li": 0.06, "P": 0.89}, "DD-PBE0": {"Ga": 0.08, "Li": 0.05, "P": 0.88}, "r²SCAN": {"Ga": 0.06, "Li": 0.05, "P": 0.89}, "PBEsol": {"Ga": 0.11, "Li": 0.04, "P": 0.85}, "PBEsol on the mesh": {"Ga": 0.11, "Li": 0.04, "P": 0.85}}, "isotopes": {"⁷Li": {"I": "3/2", "γ/2π_MHz/T": 16.548, "Q_barn": -0.04, "natural_abundance_percent": 92.41, "tests_on_radicals": {"with s-like spin": {"all_electron_a_in_HSE06_MHz": 385, "VASP's_error_percent": {"HSE06": -5, "r²SCAN": -7, "PBEsol": -4}}}}, "³¹P": {"I": "1/2", "γ/2π_MHz/T": 17.251, "natural_abundance_percent": 100.0, "tests_on_radicals": {"with s-like spin": {"all_electron_a_in_HSE06_MHz": 1159, "VASP's_error_percent": {"HSE06": 2, "r²SCAN": -4, "PBEsol": 3}}, "with pure p spin": {"all_electron_a_in_HSE06_MHz": 131, "VASP's_error_percent": {"HSE06": 14, "r²SCAN": -21, "PBEsol": 31}}, "VASP's_error_in_b_in_HSE06_percent": -1}}, "⁶⁹Ga": {"I": "3/2", "γ/2π_MHz/T": 10.248, "Q_barn": 0.171, "natural_abundance_percent": 60.108, "tests_on_radicals": {"with s-like spin": {"all_electron_a_in_HSE06_MHz": 1783, "VASP's_error_percent": {"HSE06": 1, "r²SCAN": -4, "PBEsol": 1}}, "with pure p spin": {"all_electron_a_in_HSE06_MHz": -310, "VASP's_error_percent": {"HSE06": 6, "r²SCAN": 39, "PBEsol": 2}}, "VASP's_error_in_b_in_HSE06_percent": 3}}}, "about_the_shells": "No symmetry was imposed on the runs. The approximate point group has those of the crystal's operations that keep the nearby atoms within 0.07 Å (0.2 Å in a flexible network, if its bonds match), and the main spins and their couplings within 15%, in HSE06 or on a mesh if one was run. Spins and tensors are averaged over it, since the supercell and its k-point often have less symmetry than the defect. Where they split like nuclei by more than that, the group found is too low. A shell is the nuclei of one element that lie about as far from the defect's middle and whose principal values match within about 5% of the largest, by symmetry or by chance. Its values are their mean, and its place, neighbours and axis are those of one of them. Only the defect's own atoms, those with the most spin and the most strongly coupled are given, and none that lies nearly as close to the defect's image in the next cell. The values are for one frozen structure, whose spin can be gathered on fewer atoms than ESR finds. A real centre that hops or tunnels between like distortions shows their average, and one on another of the host's sites may differ.", "approximate_point_group": "C3v", "shells": [{"nucleus": "⁷Li", "count": 1, "role": "the defect's own", "place_Å": "0.00 0.00 0.00", "from_the_nearest_atom_with_the_most_spin_Å": 2.54, "neighbours": "4 P at 2.33 to 2.54 Å", "spin_on_each_atom": {"HSE06": 0.059, "DD-PBE0": 0.049, "r²SCAN": 0.048, "PBEsol": 0.039, "PBEsol on the mesh": 0.04}, "spin_in_its_sphere_in_HSE06": {"p": 0.004}, "isotropic_a_MHz": {"HSE06": -3.43, "DD-PBE0": -2.15, "PBEsol": -1.44, "PBEsol on the mesh": -1.51}, "axial_b_MHz": {"HSE06": 2.24, "DD-PBE0": 1.73, "r²SCAN": 1.74, "PBEsol": 1.24, "PBEsol on the mesh": 0.95}, "principal_values_in_HSE06_MHz": [-5.67, -5.67, 1.06], "axis_of_b_in_HSE06": "-0.58 -0.58 0.58", "quadrupole_coupling_eQVzz/h_MHz": {"HSE06": -0.18, "DD-PBE0": -0.14, "r²SCAN": -0.15, "PBEsol": -0.11, "PBEsol on the mesh": -0.09}}, {"nucleus": "³¹P", "count": 1, "role": "the one with the most spin in HSE06", "place_Å": "-1.46 -1.47 1.47", "neighbours": "3 Ga at 2.34 Å and 1 Li at 2.54 Å", "spin_on_each_atom": {"HSE06": 0.443, "DD-PBE0": 0.344, "r²SCAN": 0.34, "PBEsol": 0.251, "PBEsol on the mesh": 0.214}, "spin_in_its_sphere_in_HSE06": {"s": 0.011, "p": 0.255}, "isotropic_a_MHz": {"HSE06": 142, "DD-PBE0": 97.4, "r²SCAN": 168, "PBEsol": 89.3, "PBEsol on the mesh": 73.4}, "axial_b_MHz": {"HSE06": 166, "DD-PBE0": 129, "r²SCAN": 124, "PBEsol": 92.7, "PBEsol on the mesh": 76.2}, "principal_values_in_HSE06_MHz": [473, -23.9, -23.9], "axis_of_b_in_HSE06": "-0.58 -0.58 0.58"}, {"nucleus": "³¹P", "count": 3, "place_Å": "-1.38 -4.12 4.12", "from_the_nearest_atom_with_the_most_spin_Å": 3.75, "neighbours": "4 Ga at 2.36 to 2.38 Å", "spin_on_each_atom": {"HSE06": 0.051, "DD-PBE0": 0.047, "r²SCAN": 0.047, "PBEsol": 0.041, "PBEsol on the mesh": 0.034}, "spin_in_its_sphere_in_HSE06": {"s": 0.002, "p": 0.032}, "isotropic_a_MHz": {"HSE06": 27.2, "DD-PBE0": 20.4, "r²SCAN": 33.5, "PBEsol": 20.5, "PBEsol on the mesh": 17.1}, "axial_b_MHz": {"HSE06": 21.4, "DD-PBE0": 19.7, "r²SCAN": 19.1, "PBEsol": 16.6, "PBEsol on the mesh": 13.0}, "principal_values_in_HSE06_MHz": [70.0, 6.16, 5.53], "axis_of_b_in_HSE06": "-0.40 -0.65 0.65"}, {"nucleus": "⁶⁹Ga", "count": 3, "place_Å": "-2.74 -2.75 -0.01", "from_the_nearest_atom_with_the_most_spin_Å": 2.34, "neighbours": "4 P at 2.34 to 2.38 Å", "spin_on_each_atom": {"HSE06": 0.003, "DD-PBE0": 0.004, "r²SCAN": 0.002, "PBEsol": 0.006, "PBEsol on the mesh": 0.006}, "spin_in_its_sphere_in_HSE06": {"s": -0.004, "p": -0.003, "d": 0.01}, "isotropic_a_MHz": {"HSE06": -53.5, "DD-PBE0": -40.1, "r²SCAN": -39.9, "PBEsol": -24.0, "PBEsol on the mesh": -20.6}, "axial_b_MHz": {"HSE06": 2.5, "DD-PBE0": 2.34, "r²SCAN": 2.07, "PBEsol": 2.04, "PBEsol on the mesh": 1.67}, "principal_values_in_HSE06_MHz": [-57.9, -54.2, -48.5], "axis_of_b_in_HSE06": "0.70 0.70 0.18"}, {"nucleus": "³¹P", "count": 3, "place_Å": "-1.40 1.32 -1.32", "from_the_nearest_atom_with_the_most_spin_Å": 3.94, "neighbours": "3 Ga at 2.31 to 2.33 Å and 1 Li at 2.33 Å", "spin_on_each_atom": {"HSE06": 0.033, "DD-PBE0": 0.035, "r²SCAN": 0.036, "PBEsol": 0.034, "PBEsol on the mesh": 0.04}, "spin_in_its_sphere_in_HSE06": {"s": 0.002, "p": 0.02}, "isotropic_a_MHz": {"HSE06": 23.5, "DD-PBE0": 18.3, "r²SCAN": 27.3, "PBEsol": 16.5, "PBEsol on the mesh": 20.4}, "axial_b_MHz": {"HSE06": 13.1, "DD-PBE0": 13.6, "r²SCAN": 13.4, "PBEsol": 12.3, "PBEsol on the mesh": 11.3}, "principal_values_in_HSE06_MHz": [49.6, 10.5, 10.3], "axis_of_b_in_HSE06": "0.03 -0.71 0.71"}, {"nucleus": "⁶⁹Ga", "count": 3, "place_Å": "-2.74 -5.47 2.74", "from_the_nearest_atom_with_the_most_spin_Å": 4.39, "neighbours": "4 P at 2.36 to 2.37 Å", "spin_on_each_atom": {"HSE06": -0.002, "DD-PBE0": -0.001, "r²SCAN": -0.001, "PBEsol": 0.0, "PBEsol on the mesh": 0.0}, "spin_in_its_sphere_in_HSE06": {"s": -0.001, "p": -0.002, "d": 0.002}, "isotropic_a_MHz": {"HSE06": -13.9, "DD-PBE0": -12.5, "r²SCAN": -13.4, "PBEsol": -9.65, "PBEsol on the mesh": -7.72}, "axial_b_MHz": {"HSE06": -0.31, "DD-PBE0": -0.32, "r²SCAN": -0.45, "PBEsol": -0.33, "PBEsol on the mesh": -0.23}, "principal_values_in_HSE06_MHz": [-14.6, -13.8, -13.4], "axis_of_b_in_HSE06": "0.71 0.00 0.71"}, {"nucleus": "⁶⁹Ga", "count": 3, "caution": "Some of these results are doubtful; see the notes after them.", "place_Å": "2.67 2.67 0.07", "from_the_nearest_atom_with_the_most_spin_Å": 6.01, "neighbours": "4 P at 2.33 to 2.38 Å", "spin_on_each_atom": {"HSE06": 0.009, "DD-PBE0": 0.009, "r²SCAN": 0.009, "PBEsol": 0.009, "PBEsol on the mesh": 0.007}, "spin_in_its_sphere_in_HSE06": {"p": 0.008, "d": 0.002}, "isotropic_a_MHz": {"HSE06": 3.15, "DD-PBE0": 1.2, "r²SCAN": 2.56, "PBEsol": 3.7, "PBEsol on the mesh": 0.69}, "axial_b_MHz": {"HSE06": 3.78, "DD-PBE0": 3.88, "r²SCAN": 3.87, "PBEsol": 3.56, "PBEsol on the mesh": 2.65}, "principal_values_in_HSE06_MHz": [10.7, -0.69, -0.57], "axis_of_b_in_HSE06": "-0.57 -0.57 0.59", "notes_on_the_results": {"caution": ["Between the one k-point and the mesh, PBEsol differs by over a third in this shell's largest hyperfine coupling, so every method is rough there."]}}, {"nucleus": "⁶⁹Ga", "count": 6, "place_Å": "2.70 -2.74 -0.02", "from_the_nearest_atom_with_the_most_spin_Å": 4.6, "neighbours": "4 P at 2.31 to 2.38 Å", "spin_on_each_atom": {"HSE06": -0.001, "DD-PBE0": 0.0, "r²SCAN": 0.0, "PBEsol": 0.001, "PBEsol on the mesh": 0.002}, "isotropic_a_MHz": {"HSE06": -7.72, "DD-PBE0": -7.64, "r²SCAN": -7.99, "PBEsol": -5.96, "PBEsol on the mesh": -6.55}, "axial_b_MHz": {"HSE06": -0.19, "DD-PBE0": -0.22, "r²SCAN": -0.26, "PBEsol": -0.28, "PBEsol on the mesh": -0.33}, "principal_values_in_HSE06_MHz": [-8.1, -7.69, -7.38]}], "agreement_between_methods": {"about": "Each is against HSE06. The overlap is 1 − Σ|s − s′|/Σ(|s| + |s′|) over all atoms, and is 1 where their spins are the same. The counts and the mean are over the shells above that have a principal value of 5 MHz or more in HSE06, and the mean is of the changes' sizes, in the principal value whose axis lies nearest to that of HSE06's largest.", "DD-PBE0": {"overlap_of_the_atoms'_spins": 0.88, "shells_with_the_same_sign_of_a": "8 of 8", "same_strongest_shell": true, "mean_change_in_the_largest_principal_value_percent": 16}, "r²SCAN": {"overlap_of_the_atoms'_spins": 0.87, "shells_with_the_same_sign_of_a": "7 of 7", "same_strongest_shell": true, "mean_change_in_the_largest_principal_value_percent": 8}, "PBEsol": {"overlap_of_the_atoms'_spins": 0.76, "shells_with_the_same_sign_of_a": "8 of 8", "same_strongest_shell": true, "mean_change_in_the_largest_principal_value_percent": 30}}, "host_crystal": {"space_group": "F-43m", "primitive_cell_Å": ["2.7260 -2.7260 0.0000", "-2.7260 0.0000 -2.7260", "2.7260 2.7260 0.0000"], "supercell_matrix": [[-3, -6, -3], [-3, 0, 3], [-3, 0, -3]], "nearest_image_Å": 16.4}, "run_times": ["a rough start in PBEsol or PBEsol+U, an HSE06 relaxation, and the couplings in HSE06 and then in the three other methods, and in PBEsol on a mesh, in VASP (216 atoms): 15,182 s on 32 vCPUs (AMD EPYC)."]}